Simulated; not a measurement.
{"formula": "SrIrPtGa2", "space_group": "P4/nmm", "property": "optical response and colour of a metal", "method": {"name": "r²SCAN", "program": "dft", "known_error": "In our tests on 21 metals, its reflectance near 633 nm missed the measured one by 4 percentage points in the median, but by 19 to 28 in copper, TiN and AuAl₂, and in an earlier test by 38 in VN."}, "notes": ["The spectrum is that of independent particles, without local fields or spin–orbit coupling. The free electrons' damping isn't calculated, but taken as 0.1 eV. The transitions between bands are smeared by 0.1 eV, and their lifetimes, which would smooth peaks and dips, are left out.", "A reflectance is a flat surface's at normal incidence, and the colour is that of its mirror reflection in daylight. They and ε are means over polarisations. The film is free-standing and has that mean ε, and the sunlight is AM1.5G. The sphere is far smaller than the wavelength, and a value for a range is a mean over photon energy.", "The lowest plasmon is taken as the first energy at which ε₁ rises through zero with an ε₂ under 2, or under 5 if that zero is sharp. The strongest peak of energy loss can lie far higher. Over 8 eV ε₁ often grazes zero, so the plasmon can be many eV wide, and another zero could have counted. Its energy hasn't been tested against measurement."], "structure": {"origin_choice": 2, "cell": {"a": 4.352, "c": 10.23}, "sites": [["Sr", "2c", 0.25, 0.25, 0.2384], ["Ir", "2a", 0.75, 0.25, 0], ["Pt", "2c", 0.25, 0.25, 0.6285], ["Ga", "2b", 0.75, 0.25, 0.5], ["Ga", "2c", 0.25, 0.25, 0.8809]], "relaxed_in": "r²SCAN", "starting_structure": "a calculated one from the Open Quantum Materials Database"}, "values": {"unscreened_plasma_energy_of_free_electrons_eV": 4.4, "least_unscreened_plasma_energy_over_polarisations_eV": 2.86, "polarisation_of_plasmon_and_onset": "across c", "lowest_plasmon_eV": 13.32, "interband_onset_eV": null, "reflectance_percent": {"450 nm": 55, "550 nm": 62, "633 nm": 61, "650 nm": 61}, "permittivity_at_633_nm": {"ε1": -5.3, "ε2": 24}, "interband_ε2": {"0.5 eV": 49, "0.75 eV": 38, "1 eV": 23, "1.25 eV": 20, "1.5 eV": 27, "2 eV": 23, "3 eV": 8.2, "5 eV": 4.7}, "plasmonic_quality_−ε1/ε2_at_633_nm": 0.23, "colour_CIELAB": {"L*": 83, "a*": -4, "b*": 6, "C*": 7}, "sunlight_absorbed_by_an_opaque_piece_percent": 39, "daylight_through_a_10_nm_film_percent": 22, "width_of_hyperbolic_range_eV": 0.0, "absorption_of_a_small_sphere_in_water_um2_per_um3": {"400 to 700 nm": 21, "700 to 1350 nm": 5.6}, "mean_interband_ε2_from_800_to_2500_nm": 31}, "ground_state": {"method": "r²SCAN", "program": "dft", "energy_above_hull_meV_per_atom": 4, "magnetic_order": "none"}, "notes_on_the_results": {"notes": ["The free electrons' plasma energy is 4.40 eV (5.0 across c and 2.9 along c). The plasmon is given for light polarised across c, where the crystal conducts best. That polarisation's ε₁ first rises through zero at 1.24 eV, but with an ε₂ of 16 that is too damped to count as a plasmon. The lowest zero that is sharp, or has little loss, is the plasmon at 13.32 eV.", "Up to 8 eV, the mean ε₂ of the transitions between bands has a local peak of 27 at 1.5 eV. For light polarised across c, the ε₂ of the transitions between bands is already over 1 at 0.3 eV, the lowest energy that is looked at, so no onset is given. A clear window, in which it stays under 1 just above the plasmon, is looked for only where the plasmon lies under 5 eV.", "The absorption of a small sphere of it in water has no strong, clear peak between 0.5 and 5 eV, but rises to 74 μm² per μm³ by 5 eV. The sphere's plasmon needs ε₁ near −3.5 and a small ε₂.", "From 6.05 eV to 7.53 eV, ε₁ is negative for one polarisation and positive for another, and that is the widest of several such stretches. But to count as hyperbolic it has to be larger in size than ε₂ in both, and no such range is 0.05 eV wide. Within that stretch it comes nearest at 7.10 eV, where ε is 1.3 + 4.6i across c and −1.3 + 4.4i along c."]}, "run_times": {"this_property": ["r²SCAN single point with independent-particle optics (10 atoms, 294 k-points, 147-point k-mesh for the optics, 161 bands, k·p interpolation between the k-points): 45 s on 4 vCPUs (AMD EPYC)."]}}